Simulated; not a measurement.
{"formula": "CsRbGeBr4", "space_group": "I4mm", "property": "band gap", "method": {"name": "HSE06, without phonons or spin–orbit coupling, but for the values that name the coupling", "program": "dft", "known_error": "In our tests on 31 oxides and halides of Zn, Cd, Ga, In, Ge, Sn or Sb, HSE06's gap was nearly always narrower than the measured one, by 0.55 eV on average."}, "notes": ["Coordinates of k are in the reciprocal axes of the conventional cell."], "structure": {"cell": {"a": 5.434, "c": 17.463}, "sites": [["Cs", "2a", 0, 0, 0], ["Rb", "2a", 0, 0, 0.2811], ["Ge", "2a", 0, 0, 0.6434], ["Br", "2a", 0, 0, 0.4769], ["Br", "2a", 0, 0, 0.7992], ["Br", "4b", 0, 0.5, 0.145]], "relaxed_in": "r²SCAN+rVV10", "starting_structure": "a calculated one from the Alexandria database"}, "values": {"band_gap_eV": 1.64, "gap_type": "direct", "valence_top_at": "zone-boundary point k = (0.5, 0.5, 0)", "conduction_bottom_at": "zone-boundary point k = (0.5, 0.5, 0)", "least_direct_gap_eV": 1.64, "band_gap_with_spin_orbit_eV": 1.58}, "ground_state": {"method": "r²SCAN+rVV10", "program": "dft", "energy_above_hull_meV_per_atom": 25, "band_gap_eV": 1.27, "magnetic_order": "none"}, "notes_on_the_results": {"notes": ["The gap with spin–orbit coupling is HSE06's, less the 0.06 eV that the coupling takes from the gap in r²SCAN on this structure."]}, "run_times": {"this_property": ["HSE06 single point with band energies (7 atoms, 75 k-points, bands at 2 k-points): 21 s on 16 vCPUs (Intel Xeon).", "r²SCAN single point, 2 runs (7 atoms): 9 s (147 k-points) and 10 s (36 k-points) on 4 vCPUs (Intel Xeon).", "r²SCAN single point with band energies, 6 runs (7 atoms, 36 k-points): from 10 s to 17 s (both of those: bands at 7 k-points) on 4 vCPUs (Intel Xeon), summing to 76 s.", "r²SCAN+SOC single point with band energies (7 atoms, 36 k-points, with a search for the band edges over many further k-points): 24 s on 16 vCPUs (AMD EPYC).", "Together these used 18 vCPU-minutes.", "Of these, the runs added for a study of the band edges with spin–orbit coupling (methods run: r²SCAN, r²SCAN+SOC) used 13 vCPU-minutes.", "A calculation may also rest on runs that weren't added for it."]}}